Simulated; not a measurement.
{"formula": "LuNbO4", "space_group": "C2/c", "property": "core-level binding energy in X-ray photoemission", "of": {"line": "Nb 3d5/2"}, "method": {"name": "HSE06 without the valence electrons' spin–orbit coupling, with a core electron taken out of one atom in a supercell of 72 atoms, and the valence electrons relaxed (ΔSCF)", "program": "dft", "known_error": "In our tests without moments, this calculation in HSE06 put 15 measured lines of elements past Ti too low by 0.4 to 2.8 eV, so only differences between one element's crystals should be set against measurements."}, "notes": ["The hole leaves the supercell charged. The DFT code adds 0.47 eV for its periodic images, with the electrons' permittivity of 4.4 to 4.9 that it gives in r²SCAN.", "Counted from the valence band's top, an energy tells as much of that top as of the atom's charge, and a spectrum that is counted from the Fermi level would lie higher.", "The energies are the calculation's own, with no measured line to set their scale. In the supercell, the DFT code's search for a lower state of the electrons was off. Satellites, vibrations and surfaces are left out.", "The remaining notes are on the crystal's structure and ground state.", "In a wide-gap oxide of Ti, V, Nb, Ta, Mo or W, the gap in r²SCAN is typically 0 to 15% below the measured edge of absorption, by our tests."], "structure": {"cell": {"a": 7.015, "b": 10.833, "c": 5.054, "beta": 132.18}, "sites": [["Lu", "4e", 0, 0.1282, 0.25], ["Nb", "4e", 0, 0.6098, 0.25], ["O", "8f", 0.1652, 0.2881, 0.6631], ["O", "8f", 0.2498, 0.0324, 0.7931]], "relaxed_in": "r²SCAN", "starting_structure": "a calculated one from the Materials Project"}, "values": {"binding_energy_from_the_valence_band_top_eV": 202.89, "counted_from": "the valence band's top"}, "ground_state": {"method": "r²SCAN", "program": "dft", "energy_above_hull_meV_per_atom": 0, "magnetic_order": "none"}, "notes_on_the_results": {"notes": ["The same calculation in plain r²SCAN gives 204.69 eV. Part of that difference is the core's own, and alike in all of the element's crystals."]}, "run_times": {"this_property": ["HSE06 single point (12 atoms, 36 k-points): 21 s on 16 vCPUs (AMD EPYC).", "r²SCAN DFPT permittivity and Born charges with their ground state (12 atoms, 75 k-points, 144-point k-mesh for the field's response in a reduced basis): 2.7 min on 16 vCPUs (AMD EPYC).", "pydefect, image-charge correction: 2 s on 4 vCPUs (AMD EPYC).", "HSE06 ΔSCF core-level binding energy from a ground state and a spin-polarised core-hole run (72 atoms, 6 k-points): 20 min on 32 vCPUs (Intel Xeon).", "r²SCAN single point (12 atoms, 36 k-points): 3 s on 4 vCPUs (AMD EPYC).", "r²SCAN ΔSCF core-level binding energy from a ground state and a spin-polarised core-hole run (72 atoms, 6 k-points): 98 s on 16 vCPUs (AMD EPYC).", "Together these used 12 vCPU-hours."]}}